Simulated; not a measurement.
{"material": "amorphous Ca₀.₆Er₀.₄O₁.₀₃N₀.₁₁ on 4H-SiC", "family": "amorphous insulators on GaN and silicon carbide", "design": {"channel": "4H-SiC", "host": "Ca", "guest": "Er", "share": 0.4, "nitrogen": 0.1}, "what": "one periodic stack of amorphous Ca₀.₆Er₀.₄O₁.₀₃N₀.₁₁ and 4H-SiC(0001), with two interfaces", "formula": "Ca27Er18C120H24N6O57Si120", "method": "Quenched from the melt with the learned potential PET-MAD, and partly relaxed in r²SCAN (our DFT code) with the channel's inner planes held. The barriers use this stack's line-up, HSE06 edges for the channel, and dielectric-dependent PBE0 edges for the vibrating glass. The channel is two mirrored halves, whose backs are capped with hydrogen and face each other across a gap.", "check_against_measurements": {"summary": "Barriers for holes were compared with 18 photoemission values from three groups, mostly of simple oxides on GaN. A change of insulator within one group's values was 0.63 eV off, against 1.03 eV for predicting no change, but among the metal oxides alone it was hardly better than predicting no change. Barriers for electrons failed the same check (1.6 eV off, no better than no change), and oxynitrides, the interface's own dipole and the other properties are unchecked.", "properties": {"barrier for holes": {"bar": "missed, with an error in a change of 0.63 eV, where 0.5 was allowed and predicting no change gives 1.03", "least_change_taken_as_resolved": "0.65 eV"}}, "failed": {"barrier for electrons": "an error in a change of 1.63 eV, against a bar of 0.50 and 1.60 for predicting no change"}}, "known_limit": "Against 12 measured cases on GaN and SiC, ten of this method's conduction edges were within about 0.8 eV, as often high as low. MgO's was about 3 eV too low, and that of an oxide of Al and Ti 1.5 eV too high. So a change in the barrier for electrons between insulators was no better than predicting none. Where our DFT code holds a lanthanide's 4f shell in the core, it uses pslibrary's PAW files with an added f projector. That projector was set by agreement with VASP, so a repeat in VASP isn't wholly independent.", "caveats": ["The learned potential treated Er as Y. DFT has Er with its 4f shell in the core, so the edges leave out any 4f levels.", "By our own rule, a cell is partly crystallised if its cations' strongest Bragg peak is over half a perfect crystal's. Glassy ones have 0.15 to 0.4 of it, and some lie between.", "The hybrid's gaps of these glasses can miss those of real films by about 2 eV either way. Silica's is 9.9 eV against a measured 8.9 (Afanas'ev and Stesmans, 2000), and MgO's barriers on GaN are 2.3 eV for holes and 0.1 for electrons, against a measured 1.2 and 2.8 (Supardan and colleagues, 2019)."], "quench_ps": 13.8, "partly_crystallised": false, "strongest_bragg_peak_of_the_cations": 0.293, "barriers_ev": {"electrons": -0.876, "holes": 1.461}, "r2scan_gap_at_one_k_point_ev": 0.68, "largest_force_left_ev_angstrom": 0.049, "structure_from_learned_potential": {"lattice_angstrom": [[9.228, 5.328, 0.0], [-9.228, 5.328, 0.0], [0.0, 0.0, 50.569]], "sites_fractional": [["Si", 0.0034, 0.5057, 0.5428], ["Si", 0.1674, 0.8465, 0.543], ["Si", 0.9954, 0.0005, 0.5404], ["Si", 0.1714, 0.3284, 0.5428], ["Si", 0.3306, 0.6676, 0.5416], ["Si", 0.343, 0.1722, 0.5417], ["Si", 0.5012, 0.5048, 0.5436], ["Si", 0.6643, 0.8343, 0.5405], ["Si", 0.5015, 0.0006, 0.5436], ["Si", 0.6683, 0.3363, 0.5418], ["Si", 0.8354, 0.6702, 0.5411], ["Si", 0.8346, 0.171, 0.5423], ["C", 0.1663, 0.6738, 0.5304], ["C", 0.3378, 0.0037, 0.5297], ["C", 0.1693, 0.164, 0.5292], ["C", 0.3334, 0.5006, 0.5302], ["C", 0.4975, 0.8336, 0.5293], ["C", 0.504, 0.3407, 0.5295], ["C", 0.667, 0.6679, 0.5293], ["C", 0.8308, 0.0033, 0.5289], ["C", 0.667, 0.1683, 0.5299], ["C", 0.8364, 0.5025, 0.5296], ["C", 0.9995, 0.8363, 0.5287], ["C", 0.005, 0.3373, 0.5307], ["Si", 0.1663, 0.6681, 0.4926], ["Si", 0.3342, 0.0005, 0.4925], ["Si", 0.1673, 0.1662, 0.4921], ["Si", 0.3334, 0.4998, 0.4926], ["Si", 0.4993, 0.8336, 0.4921], ["Si", 0.5006, 0.3349, 0.4923], ["Si", 0.6662, 0.6662, 0.4921], ["Si", 0.8327, 0.0008, 0.4919], ["Si", 0.6663, 0.1666, 0.4925], ["Si", 0.834, 0.5002, 0.4923], ["Si", 0.0002, 0.8338, 0.4918], ["Si", 0.001, 0.3343, 0.4928], ["C", 0.1667, 0.5, 0.4798], ["C", 0.3333, 0.8333, 0.4798], ["C", 0.1667, 1.0, 0.4798], ["C", 0.3333, 0.3333, 0.4798], ["C", 0.5, 0.6667, 0.4798], ["C", 0.5, 0.1667, 0.4798], ["C", 0.6667, 0.5, 0.4798], ["C", 0.8333, 0.8333, 0.4798], ["C", 0.6667, 1.0, 0.4798], ["C", 0.8333, 0.3333, 0.4798], ["C", 0.0, 0.6667, 0.4798], ["C", 0.0, 0.1667, 0.4798], ["Si", 0.1667, 0.5, 0.4423], ["Si", 0.3333, 0.8333, 0.4423], ["Si", 0.1667, 1.0, 0.4423], ["Si", 0.3333, 0.3333, 0.4423], ["Si", 0.5, 0.6667, 0.4423], ["Si", 0.5, 0.1667, 0.4423], ["Si", 0.6667, 0.5, 0.4423], ["Si", 0.8333, 0.8333, 0.4423], ["Si", 0.6667, 1.0, 0.4423], ["Si", 0.8333, 0.3333, 0.4423], ["Si", 0.0, 0.6667, 0.4423], ["Si", 0.0, 0.1667, 0.4423], ["C", 0.1667, 0.6667, 0.4299], ["C", 0.3333, 0.0, 0.4299], ["C", 0.1667, 0.1667, 0.4299], ["C", 0.3333, 0.5, 0.4299], ["C", 0.5, 0.8333, 0.4299], ["C", 0.5, 0.3333, 0.4299], ["C", 0.6667, 0.6667, 0.4299], ["C", 0.8333, 0.0, 0.4299], ["C", 0.6667, 0.1667, 0.4299], ["C", 0.8333, 0.5, 0.4299], ["C", 0.0, 0.8333, 0.4299], ["C", 0.0, 0.3333, 0.4299], ["Si", 0.1667, 0.6667, 0.3925], ["Si", 0.3333, 0.0, 0.3925], ["Si", 0.1667, 0.1667, 0.3925], ["Si", 0.3333, 0.5, 0.3925], ["Si", 0.5, 0.8333, 0.3925], ["Si", 0.5, 0.3333, 0.3925], ["Si", 0.6667, 0.6667, 0.3925], ["Si", 0.8333, 0.0, 0.3925], ["Si", 0.6667, 0.1667, 0.3925], ["Si", 0.8333, 0.5, 0.3925], ["Si", 0.0, 0.8333, 0.3925], ["Si", 0.0, 0.3333, 0.3925], ["C", 1.0, 0.5, 0.3802], ["C", 0.1667, 0.8333, 0.3802], ["C", 0.0, 0.0, 0.3802], ["C", 0.1667, 0.3333, 0.3802], ["C", 0.3333, 0.6667, 0.3802], ["C", 0.3333, 0.1667, 0.3802], ["C", 0.5, 0.5, 0.3802], ["C", 0.6667, 0.8333, 0.3802], ["C", 0.5, 1.0, 0.3802], ["C", 0.6667, 0.3333, 0.3802], ["C", 0.8333, 0.6667, 0.3802], ["C", 0.8333, 0.1667, 0.3802], ["Si", 1.0, 0.5, 0.3428], ["Si", 0.1667, 0.8333, 0.3428], ["Si", 0.0, 0.0, 0.3428], ["Si", 0.1667, 0.3333, 0.3428], ["Si", 0.3333, 0.6667, 0.3428], ["Si", 0.3333, 0.1667, 0.3428], ["Si", 0.5, 0.5, 0.3428], ["Si", 0.6667, 0.8333, 0.3428], ["Si", 0.5, 1.0, 0.3428], ["Si", 0.6667, 0.3333, 0.3428], ["Si", 0.8333, 0.6667, 0.3428], ["Si", 0.8333, 0.1667, 0.3428], ["C", 0.1667, 0.6667, 0.3303], ["C", 0.3333, 0.0, 0.3303], ["C", 0.1667, 0.1667, 0.3303], ["C", 0.3333, 0.5, 0.3303], ["C", 0.5, 0.8333, 0.3303], ["C", 0.5, 0.3333, 0.3303], ["C", 0.6667, 0.6667, 0.3303], ["C", 0.8333, 0.0, 0.3303], ["C", 0.6667, 0.1667, 0.3303], ["C", 0.8333, 0.5, 0.3303], ["C", 0.0, 0.8333, 0.3303], ["C", 0.0, 0.3333, 0.3303], ["H", 0.1667, 0.6667, 0.3091], ["H", 0.3333, 0.0, 0.3091], ["H", 0.1667, 0.1667, 0.3091], ["H", 0.3333, 0.5, 0.3091], ["H", 0.5, 0.8333, 0.3091], ["H", 0.5, 0.3333, 0.3091], ["H", 0.6667, 0.6667, 0.3091], ["H", 0.8333, 0.0, 0.3091], ["H", 0.6667, 0.1667, 0.3091], ["H", 0.8333, 0.5, 0.3091], ["H", 0.0, 0.8333, 0.3091], ["H", 0.0, 0.3333, 0.3091], ["Si", 0.9981, 0.5186, 0.0026], ["Si", 0.1454, 0.8114, 0.0023], ["Si", 0.0006, 0.9971, 1.0], ["Si", 0.1643, 0.3357, 0.9974], ["Si", 0.3307, 0.6656, 0.9982], ["Si", 0.3348, 0.1705, 0.9989], ["Si", 0.5067, 0.5053, 0.9972], ["Si", 0.6725, 0.8381, 0.9979], ["Si", 0.4962, 0.9981, 0.9969], ["Si", 0.6681, 0.3388, 0.999], ["Si", 0.8564, 0.6667, 0.0026], ["Si", 0.8302, 0.1715, 0.9985], ["C", 0.1727, 0.6659, 0.0149], ["C", 0.3247, 0.9926, 0.0096], ["C", 0.1658, 0.1691, 0.0114], ["C", 0.3355, 0.5013, 0.0104], ["C", 0.5008, 0.8329, 0.0104], ["C", 0.5006, 0.3363, 0.0117], ["C", 0.678, 0.6704, 0.01], ["C", 0.8357, 0.005, 0.0115], ["C", 0.6607, 0.1658, 0.0112], ["C", 0.828, 0.4949, 0.0156], ["C", 0.001, 0.8387, 0.0157], ["C", 0.9993, 0.3417, 0.0104], ["Si", 0.1684, 0.6665, 0.0511], ["Si", 0.3316, 0.9984, 0.0488], ["Si", 0.1667, 0.1676, 0.049], ["Si", 0.3337, 0.4999, 0.0486], ["Si", 0.5003, 0.8335, 0.0487], ["Si", 0.5, 0.3342, 0.0491], ["Si", 0.6689, 0.6673, 0.0489], ["Si", 0.8335, 0.0008, 0.0491], ["Si", 0.6652, 0.1661, 0.0489], ["Si", 0.8317, 0.4984, 0.0515], ["Si", 0.0001, 0.8347, 0.0515], ["Si", 0.0, 0.3351, 0.049], ["C", 0.1667, 0.5, 0.0621], ["C", 0.3333, 0.8333, 0.0621], ["C", 0.1667, 1.0, 0.0621], ["C", 0.3333, 0.3333, 0.0621], ["C", 0.5, 0.6667, 0.0621], ["C", 0.5, 0.1667, 0.0621], ["C", 0.6667, 0.5, 0.0621], ["C", 0.8333, 0.8333, 0.0621], ["C", 0.6667, 1.0, 0.0621], ["C", 0.8333, 0.3333, 0.0621], ["C", 0.0, 0.6667, 0.0621], ["C", 0.0, 0.1667, 0.0621], ["Si", 0.1667, 0.5, 0.0996], ["Si", 0.3333, 0.8333, 0.0996], ["Si", 0.1667, 1.0, 0.0996], ["Si", 0.3333, 0.3333, 0.0996], ["Si", 0.5, 0.6667, 0.0996], ["Si", 0.5, 0.1667, 0.0996], ["Si", 0.6667, 0.5, 0.0996], ["Si", 0.8333, 0.8333, 0.0996], ["Si", 0.6667, 1.0, 0.0996], ["Si", 0.8333, 0.3333, 0.0996], ["Si", 0.0, 0.6667, 0.0996], ["Si", 0.0, 0.1667, 0.0996], ["C", 0.1667, 0.6667, 0.1121], ["C", 0.3333, 0.0, 0.1121], ["C", 0.1667, 0.1667, 0.1121], ["C", 0.3333, 0.5, 0.1121], ["C", 0.5, 0.8333, 0.1121], ["C", 0.5, 0.3333, 0.1121], ["C", 0.6667, 0.6667, 0.1121], ["C", 0.8333, 0.0, 0.1121], ["C", 0.6667, 0.1667, 0.1121], ["C", 0.8333, 0.5, 0.1121], ["C", 0.0, 0.8333, 0.1121], ["C", 0.0, 0.3333, 0.1121], ["Si", 0.1667, 0.6667, 0.1494], ["Si", 0.3333, 0.0, 0.1494], ["Si", 0.1667, 0.1667, 0.1494], ["Si", 0.3333, 0.5, 0.1494], ["Si", 0.5, 0.8333, 0.1494], ["Si", 0.5, 0.3333, 0.1494], ["Si", 0.6667, 0.6667, 0.1494], ["Si", 0.8333, 0.0, 0.1494], ["Si", 0.6667, 0.1667, 0.1494], ["Si", 0.8333, 0.5, 0.1494], ["Si", 0.0, 0.8333, 0.1494], ["Si", 0.0, 0.3333, 0.1494], ["C", 1.0, 0.5, 0.1617], ["C", 0.1667, 0.8333, 0.1617], ["C", 0.0, 0.0, 0.1617], ["C", 0.1667, 0.3333, 0.1617], ["C", 0.3333, 0.6667, 0.1617], ["C", 0.3333, 0.1667, 0.1617], ["C", 0.5, 0.5, 0.1617], ["C", 0.6667, 0.8333, 0.1617], ["C", 0.5, 1.0, 0.1617], ["C", 0.6667, 0.3333, 0.1617], ["C", 0.8333, 0.6667, 0.1617], ["C", 0.8333, 0.1667, 0.1617], ["Si", 1.0, 0.5, 0.1992], ["Si", 0.1667, 0.8333, 0.1992], ["Si", 0.0, 0.0, 0.1992], ["Si", 0.1667, 0.3333, 0.1992], ["Si", 0.3333, 0.6667, 0.1992], ["Si", 0.3333, 0.1667, 0.1992], ["Si", 0.5, 0.5, 0.1992], ["Si", 0.6667, 0.8333, 0.1992], ["Si", 0.5, 1.0, 0.1992], ["Si", 0.6667, 0.3333, 0.1992], ["Si", 0.8333, 0.6667, 0.1992], ["Si", 0.8333, 0.1667, 0.1992], ["C", 0.1667, 0.6667, 0.2116], ["C", 0.3333, 0.0, 0.2116], ["C", 0.1667, 0.1667, 0.2116], ["C", 0.3333, 0.5, 0.2116], ["C", 0.5, 0.8333, 0.2116], ["C", 0.5, 0.3333, 0.2116], ["C", 0.6667, 0.6667, 0.2116], ["C", 0.8333, 0.0, 0.2116], ["C", 0.6667, 0.1667, 0.2116], ["C", 0.8333, 0.5, 0.2116], ["C", 0.0, 0.8333, 0.2116], ["C", 0.0, 0.3333, 0.2116], ["H", 0.1667, 0.6667, 0.2328], ["H", 0.3333, 0.0, 0.2328], ["H", 0.1667, 0.1667, 0.2328], ["H", 0.3333, 0.5, 0.2328], ["H", 0.5, 0.8333, 0.2328], ["H", 0.5, 0.3333, 0.2328], ["H", 0.6667, 0.6667, 0.2328], ["H", 0.8333, 0.0, 0.2328], ["H", 0.6667, 0.1667, 0.2328], ["H", 0.8333, 0.5, 0.2328], ["H", 0.0, 0.8333, 0.2328], ["H", 0.0, 0.3333, 0.2328], ["O", 0.0007, 0.964, 0.9682], ["Er", 0.4808, 0.3028, 0.8765], ["Ca", 0.4937, 0.8177, 0.9412], ["O", 0.3806, 0.6182, 0.6854], ["O", 0.0637, 0.1421, 0.6862], ["Er", 0.5861, 0.2833, 0.703], ["Er", 0.9022, 0.8627, 0.7734], ["O", 0.35, 0.7226, 0.6316], ["Ca", 0.2, 0.9718, 0.9476], ["O", 0.3222, 0.6641, 0.5741], ["O", 0.9944, 0.9277, 0.631], ["O", 0.4803, 0.8113, 0.8923], ["N", 0.1, 0.9912, 0.7442], ["Er", 0.4983, 0.3458, 0.6062], ["O", 0.4627, 0.4007, 0.7232], ["O", 0.3705, 0.1009, 0.6981], ["O", 0.5079, 0.9963, 0.5757], ["Er", 0.8212, 0.8355, 0.5999], ["N", 0.436, 0.2898, 0.7791], ["O", 0.1621, 0.1246, 0.9167], ["O", 0.3019, 0.6656, 0.9661], ["O", 0.9951, 0.6047, 0.6348], ["O", 0.6967, 0.3718, 0.9679], ["Er", 0.2644, 0.2317, 0.7483], ["Ca", 0.3418, 0.3439, 0.9412], ["O", 0.7898, 0.9725, 0.7844], ["O", 0.6711, 0.9039, 0.6239], ["N", 0.7611, 0.7761, 0.9037], ["O", 0.639, 0.2787, 0.8989], ["O", 0.0501, 0.8058, 0.6903], ["Ca", 0.219, 0.0851, 0.6644], ["O", 0.1428, 0.7845, 0.9198], ["Er", 0.8429, 0.3127, 0.8833], ["Ca", 0.9715, 0.1251, 0.9431], ["Er", 0.5544, 0.6489, 0.8825], ["O", 0.6061, 0.5081, 0.855], ["O", 0.7732, 0.1438, 0.8536], ["Er", 0.7793, 0.9732, 0.8828], ["O", 0.3644, 0.1853, 0.5739], ["Ca", 0.1836, 0.6499, 0.6652], ["Er", 0.4677, 0.3923, 0.8191], ["O", 0.5196, 0.5218, 0.9652], ["O", 0.7607, 0.8243, 0.6773], ["O", 0.675, 0.8266, 0.8448], ["Er", 0.2015, 0.3906, 0.6966], ["O", 0.7249, 0.196, 0.6921], ["Ca", 0.092, 0.583, 0.9407], ["Er", 0.6269, 0.4889, 0.7586], ["Ca", 0.6654, 0.1975, 0.9416], ["O", 0.9759, 0.9941, 0.5725], ["O", 0.9815, 0.8926, 0.8136], ["Er", 0.8678, 0.7052, 0.6562], ["Er", 0.1709, 0.089, 0.5974], ["O", 0.2507, 0.93, 0.8654], ["O", 0.6716, 0.3419, 0.574], ["Ca", 0.5809, 0.8099, 0.8029], ["O", 0.0078, 0.5151, 0.5761], ["O", 0.4041, 0.4304, 0.8989], ["O", 0.1765, 0.3024, 0.5745], ["O", 0.0382, 0.4589, 0.6914], ["Ca", 0.5003, 0.0019, 0.852], ["O", 0.7446, 0.3824, 0.7381], ["O", 0.8878, 0.2257, 0.6306], ["O", 0.676, 0.8387, 0.9656], ["O", 0.9938, 0.0432, 0.8646], ["O", 0.4707, 0.9321, 0.8102], ["Ca", 0.7923, 0.7073, 0.8351], ["N", 0.3031, 0.2339, 0.6293], ["Ca", 0.5425, 0.8168, 0.6621], ["Er", 0.8288, 0.5099, 0.601], ["O", 0.7136, 0.6198, 0.6222], ["Ca", 0.2351, 0.7325, 0.8854], ["Ca", 0.1936, 0.0418, 0.8356], ["O", 0.2867, 0.2847, 0.8468], ["Ca", 0.8897, 0.2796, 0.7244], ["N", 0.9991, 0.6665, 0.9781], ["Ca", 0.0583, 0.9128, 0.8934], ["Ca", 0.8385, 0.3571, 0.6592], ["Ca", 0.7489, 0.6942, 0.9469], ["Ca", 0.0383, 0.3435, 0.5985], ["O", 0.6714, 0.306, 0.6245], ["O", 0.1657, 0.8741, 0.5749], ["O", 0.8382, 0.1558, 0.9099], ["Ca", 0.8915, 0.0534, 0.6535], ["O", 0.8401, 0.6756, 0.5734], ["Er", 0.4852, 0.6925, 0.601], ["O", 0.1308, 0.3273, 0.7353], ["O", 0.8403, 0.1795, 0.5746], ["Er", 0.6789, 0.1152, 0.6051], ["Ca", 0.5296, 0.1411, 0.795], ["Ca", 0.8838, 0.0534, 0.8256], ["O", 0.6527, 0.6117, 0.7967], ["O", 0.4993, 0.5136, 0.5764], ["Ca", 0.1573, 0.2775, 0.8833], ["O", 0.496, 0.2103, 0.8352], ["N", 0.7861, 0.7096, 0.7355], ["Ca", 0.1933, 0.7284, 0.6008], ["O", 0.4924, 0.998, 0.9642], ["O", 0.8276, 0.1756, 0.9668], ["O", 0.6558, 0.8264, 0.5727], ["O", 0.7385, 0.5064, 0.6824], ["Ca", 0.2373, 0.919, 0.7222], ["Er", 0.9419, 0.9209, 0.7105], ["Ca", 0.5979, 0.6174, 0.7018], ["O", 0.1542, 0.3278, 0.9651], ["O", 0.0705, 0.4781, 0.8937], ["O", 0.3453, 0.1774, 0.967], ["Ca", 0.9015, 0.5912, 0.7162]]}, "structure_after_r2scan": {"lattice_angstrom": [[9.228, 5.328, 0.0], [-9.228, 5.328, 0.0], [0.0, 0.0, 50.569]], "sites_fractional": [["Si", 0.0004, 0.4998, 0.5427], ["Si", 0.1669, 0.8389, 0.5428], ["Si", 0.9965, 0.0, 0.5418], ["Si", 0.1717, 0.3316, 0.543], ["Si", 0.3314, 0.6664, 0.5408], ["Si", 0.3363, 0.1678, 0.5413], ["Si", 0.4992, 0.4996, 0.5432], ["Si", 0.6634, 0.8313, 0.5407], ["Si", 0.5, 0.9994, 0.5435], ["Si", 0.6643, 0.3333, 0.5412], ["Si", 0.8348, 0.6671, 0.5412], ["Si", 0.8312, 0.167, 0.5421], ["C", 0.1645, 0.6688, 0.5304], ["C", 0.3348, 0.0003, 0.5299], ["C", 0.1663, 0.1641, 0.5297], ["C", 0.3341, 0.5003, 0.5297], ["C", 0.4983, 0.8333, 0.5293], ["C", 0.4994, 0.3354, 0.5293], ["C", 0.6663, 0.6651, 0.5297], ["C", 0.8309, 0.0002, 0.5297], ["C", 0.6653, 0.1665, 0.5298], ["C", 0.8344, 0.4997, 0.5297], ["C", 0.9998, 0.835, 0.5296], ["C", 0.0021, 0.3336, 0.5307], ["Si", 0.1659, 0.6671, 0.4924], ["Si", 0.3337, 0.9998, 0.4924], ["Si", 0.1664, 0.166, 0.4923], ["Si", 0.3337, 0.4997, 0.4924], ["Si", 0.4997, 0.8336, 0.4921], ["Si", 0.4997, 0.334, 0.4921], ["Si", 0.6661, 0.6657, 0.4922], ["Si", 0.8329, 0.0001, 0.4922], ["Si", 0.666, 0.1662, 0.4924], ["Si", 0.8338, 0.4998, 0.4922], ["Si", 0.0003, 0.8339, 0.4922], ["Si", 0.0005, 0.3335, 0.4927], ["C", 0.1667, 0.5, 0.4798], ["C", 0.3333, 0.8333, 0.4798], ["C", 0.1667, 1.0, 0.4798], ["C", 0.3333, 0.3333, 0.4798], ["C", 0.5, 0.6667, 0.4798], ["C", 0.5, 0.1667, 0.4798], ["C", 0.6667, 0.5, 0.4798], ["C", 0.8333, 0.8333, 0.4798], ["C", 0.6667, 1.0, 0.4798], ["C", 0.8333, 0.3333, 0.4798], ["C", 0.0, 0.6667, 0.4798], ["C", 0.0, 0.1667, 0.4798], ["Si", 0.1667, 0.5, 0.4423], ["Si", 0.3333, 0.8333, 0.4423], ["Si", 0.1667, 1.0, 0.4423], ["Si", 0.3333, 0.3333, 0.4423], ["Si", 0.5, 0.6667, 0.4423], ["Si", 0.5, 0.1667, 0.4423], ["Si", 0.6667, 0.5, 0.4423], ["Si", 0.8333, 0.8333, 0.4423], ["Si", 0.6667, 1.0, 0.4423], ["Si", 0.8333, 0.3333, 0.4423], ["Si", 0.0, 0.6667, 0.4423], ["Si", 0.0, 0.1667, 0.4423], ["C", 0.1667, 0.6667, 0.4299], ["C", 0.3333, 0.0, 0.4299], ["C", 0.1667, 0.1667, 0.4299], ["C", 0.3333, 0.5, 0.4299], ["C", 0.5, 0.8333, 0.4299], ["C", 0.5, 0.3333, 0.4299], ["C", 0.6667, 0.6667, 0.4299], ["C", 0.8333, 0.0, 0.4299], ["C", 0.6667, 0.1667, 0.4299], ["C", 0.8333, 0.5, 0.4299], ["C", 0.0, 0.8333, 0.4299], ["C", 0.0, 0.3333, 0.4299], ["Si", 0.1667, 0.6667, 0.3925], ["Si", 0.3333, 0.0, 0.3925], ["Si", 0.1667, 0.1667, 0.3925], ["Si", 0.3333, 0.5, 0.3925], ["Si", 0.5, 0.8333, 0.3925], ["Si", 0.5, 0.3333, 0.3925], ["Si", 0.6667, 0.6667, 0.3925], ["Si", 0.8333, 0.0, 0.3925], ["Si", 0.6667, 0.1667, 0.3925], ["Si", 0.8333, 0.5, 0.3925], ["Si", 0.0, 0.8333, 0.3925], ["Si", 0.0, 0.3333, 0.3925], ["C", 1.0, 0.5, 0.3802], ["C", 0.1667, 0.8333, 0.3802], ["C", 0.0, 0.0, 0.3802], ["C", 0.1667, 0.3333, 0.3802], ["C", 0.3333, 0.6667, 0.3802], ["C", 0.3333, 0.1667, 0.3802], ["C", 0.5, 0.5, 0.3802], ["C", 0.6667, 0.8333, 0.3802], ["C", 0.5, 1.0, 0.3802], ["C", 0.6667, 0.3333, 0.3802], ["C", 0.8333, 0.6667, 0.3802], ["C", 0.8333, 0.1667, 0.3802], ["Si", 1.0, 0.5, 0.3428], ["Si", 0.1667, 0.8333, 0.3428], ["Si", 0.0, 0.0, 0.3428], ["Si", 0.1667, 0.3333, 0.3428], ["Si", 0.3333, 0.6667, 0.3428], ["Si", 0.3333, 0.1667, 0.3428], ["Si", 0.5, 0.5, 0.3428], ["Si", 0.6667, 0.8333, 0.3428], ["Si", 0.5, 1.0, 0.3428], ["Si", 0.6667, 0.3333, 0.3428], ["Si", 0.8333, 0.6667, 0.3428], ["Si", 0.8333, 0.1667, 0.3428], ["C", 0.1667, 0.6667, 0.3303], ["C", 0.3333, 0.0, 0.3303], ["C", 0.1667, 0.1667, 0.3303], ["C", 0.3333, 0.5, 0.3303], ["C", 0.5, 0.8333, 0.3303], ["C", 0.5, 0.3333, 0.3303], ["C", 0.6667, 0.6667, 0.3303], ["C", 0.8333, 0.0, 0.3303], ["C", 0.6667, 0.1667, 0.3303], ["C", 0.8333, 0.5, 0.3303], ["C", 0.0, 0.8333, 0.3303], ["C", 0.0, 0.3333, 0.3303], ["H", 0.1667, 0.6667, 0.3091], ["H", 0.3333, 0.0, 0.3091], ["H", 0.1667, 0.1667, 0.3091], ["H", 0.3333, 0.5, 0.3091], ["H", 0.5, 0.8333, 0.3091], ["H", 0.5, 0.3333, 0.3091], ["H", 0.6667, 0.6667, 0.3091], ["H", 0.8333, 0.0, 0.3091], ["H", 0.6667, 0.1667, 0.3091], ["H", 0.8333, 0.5, 0.3091], ["H", 0.0, 0.8333, 0.3091], ["H", 0.0, 0.3333, 0.3091], ["Si", 0.9979, 0.5161, 0.0037], ["Si", 0.1457, 0.8104, 0.0031], ["Si", 0.0013, 0.9951, 0.0003], ["Si", 0.164, 0.3329, 0.9975], ["Si", 0.3306, 0.6639, 0.999], ["Si", 0.3345, 0.1674, 0.9989], ["Si", 0.5028, 0.5011, 0.9975], ["Si", 0.6717, 0.835, 0.9976], ["Si", 0.496, 0.9957, 0.9972], ["Si", 0.6688, 0.339, 0.9991], ["Si", 0.8562, 0.6658, 0.0029], ["Si", 0.8307, 0.17, 0.9984], ["C", 0.173, 0.6646, 0.0153], ["C", 0.3257, 0.9916, 0.0099], ["C", 0.1664, 0.1674, 0.0114], ["C", 0.334, 0.4989, 0.0107], ["C", 0.5012, 0.8315, 0.0105], ["C", 0.5001, 0.3342, 0.0116], ["C", 0.6756, 0.6674, 0.0097], ["C", 0.8353, 0.0028, 0.0111], ["C", 0.6616, 0.1653, 0.0109], ["C", 0.8274, 0.4936, 0.0158], ["C", 0.0005, 0.8372, 0.016], ["C", 0.9993, 0.3393, 0.0104], ["Si", 0.1686, 0.6664, 0.0513], ["Si", 0.3313, 0.9977, 0.0489], ["Si", 0.1668, 0.1674, 0.049], ["Si", 0.3334, 0.4993, 0.0487], ["Si", 0.5006, 0.8332, 0.0487], ["Si", 0.4998, 0.3336, 0.049], ["Si", 0.669, 0.6667, 0.0488], ["Si", 0.8333, 0.0005, 0.0489], ["Si", 0.6652, 0.1659, 0.0488], ["Si", 0.8314, 0.4981, 0.0516], ["Si", 1.0, 0.8346, 0.0517], ["Si", 0.0001, 0.3349, 0.0491], ["C", 0.1667, 0.5, 0.0621], ["C", 0.3333, 0.8333, 0.0621], ["C", 0.1667, 1.0, 0.0621], ["C", 0.3333, 0.3333, 0.0621], ["C", 0.5, 0.6667, 0.0621], ["C", 0.5, 0.1667, 0.0621], ["C", 0.6667, 0.5, 0.0621], ["C", 0.8333, 0.8333, 0.0621], ["C", 0.6667, 1.0, 0.0621], ["C", 0.8333, 0.3333, 0.0621], ["C", 0.0, 0.6667, 0.0621], ["C", 0.0, 0.1667, 0.0621], ["Si", 0.1667, 0.5, 0.0996], ["Si", 0.3333, 0.8333, 0.0996], ["Si", 0.1667, 1.0, 0.0996], ["Si", 0.3333, 0.3333, 0.0996], ["Si", 0.5, 0.6667, 0.0996], ["Si", 0.5, 0.1667, 0.0996], ["Si", 0.6667, 0.5, 0.0996], ["Si", 0.8333, 0.8333, 0.0996], ["Si", 0.6667, 1.0, 0.0996], ["Si", 0.8333, 0.3333, 0.0996], ["Si", 0.0, 0.6667, 0.0996], ["Si", 0.0, 0.1667, 0.0996], ["C", 0.1667, 0.6667, 0.1121], ["C", 0.3333, 0.0, 0.1121], ["C", 0.1667, 0.1667, 0.1121], ["C", 0.3333, 0.5, 0.1121], ["C", 0.5, 0.8333, 0.1121], ["C", 0.5, 0.3333, 0.1121], ["C", 0.6667, 0.6667, 0.1121], ["C", 0.8333, 0.0, 0.1121], ["C", 0.6667, 0.1667, 0.1121], ["C", 0.8333, 0.5, 0.1121], ["C", 0.0, 0.8333, 0.1121], ["C", 0.0, 0.3333, 0.1121], ["Si", 0.1667, 0.6667, 0.1494], ["Si", 0.3333, 0.0, 0.1494], ["Si", 0.1667, 0.1667, 0.1494], ["Si", 0.3333, 0.5, 0.1494], ["Si", 0.5, 0.8333, 0.1494], ["Si", 0.5, 0.3333, 0.1494], ["Si", 0.6667, 0.6667, 0.1494], ["Si", 0.8333, 0.0, 0.1494], ["Si", 0.6667, 0.1667, 0.1494], ["Si", 0.8333, 0.5, 0.1494], ["Si", 0.0, 0.8333, 0.1494], ["Si", 0.0, 0.3333, 0.1494], ["C", 1.0, 0.5, 0.1617], ["C", 0.1667, 0.8333, 0.1617], ["C", 0.0, 0.0, 0.1617], ["C", 0.1667, 0.3333, 0.1617], ["C", 0.3333, 0.6667, 0.1617], ["C", 0.3333, 0.1667, 0.1617], ["C", 0.5, 0.5, 0.1617], ["C", 0.6667, 0.8333, 0.1617], ["C", 0.5, 1.0, 0.1617], ["C", 0.6667, 0.3333, 0.1617], ["C", 0.8333, 0.6667, 0.1617], ["C", 0.8333, 0.1667, 0.1617], ["Si", 1.0, 0.5, 0.1992], ["Si", 0.1667, 0.8333, 0.1992], ["Si", 0.0, 0.0, 0.1992], ["Si", 0.1667, 0.3333, 0.1992], ["Si", 0.3333, 0.6667, 0.1992], ["Si", 0.3333, 0.1667, 0.1992], ["Si", 0.5, 0.5, 0.1992], ["Si", 0.6667, 0.8333, 0.1992], ["Si", 0.5, 1.0, 0.1992], ["Si", 0.6667, 0.3333, 0.1992], ["Si", 0.8333, 0.6667, 0.1992], ["Si", 0.8333, 0.1667, 0.1992], ["C", 0.1667, 0.6667, 0.2116], ["C", 0.3333, 0.0, 0.2116], ["C", 0.1667, 0.1667, 0.2116], ["C", 0.3333, 0.5, 0.2116], ["C", 0.5, 0.8333, 0.2116], ["C", 0.5, 0.3333, 0.2116], ["C", 0.6667, 0.6667, 0.2116], ["C", 0.8333, 0.0, 0.2116], ["C", 0.6667, 0.1667, 0.2116], ["C", 0.8333, 0.5, 0.2116], ["C", 0.0, 0.8333, 0.2116], ["C", 0.0, 0.3333, 0.2116], ["H", 0.1667, 0.6667, 0.2328], ["H", 0.3333, 0.0, 0.2328], ["H", 0.1667, 0.1667, 0.2328], ["H", 0.3333, 0.5, 0.2328], ["H", 0.5, 0.8333, 0.2328], ["H", 0.5, 0.3333, 0.2328], ["H", 0.6667, 0.6667, 0.2328], ["H", 0.8333, 0.0, 0.2328], ["H", 0.6667, 0.1667, 0.2328], ["H", 0.8333, 0.5, 0.2328], ["H", 0.0, 0.8333, 0.2328], ["H", 0.0, 0.3333, 0.2328], ["O", 0.0042, 0.9619, 0.9687], ["Er", 0.4741, 0.2755, 0.8759], ["Ca", 0.4906, 0.8094, 0.941], ["O", 0.3603, 0.5769, 0.6862], ["O", 0.0478, 0.1082, 0.6868], ["Er", 0.5749, 0.261, 0.7043], ["Er", 0.8887, 0.8302, 0.7729], ["O", 0.3348, 0.6745, 0.631], ["Ca", 0.1966, 0.9602, 0.9478], ["O", 0.3273, 0.6659, 0.5734], ["O", 0.981, 0.8926, 0.632], ["O", 0.4684, 0.7748, 0.8903], ["N", 0.0813, 0.954, 0.7451], ["Er", 0.4891, 0.3145, 0.6045], ["O", 0.4679, 0.3801, 0.7248], ["O", 0.3463, 0.0908, 0.7076], ["O", 0.5065, 0.9976, 0.5757], ["Er", 0.8165, 0.8187, 0.5994], ["N", 0.4284, 0.246, 0.7777], ["O", 0.1531, 0.0986, 0.9163], ["O", 0.3025, 0.6632, 0.9668], ["O", 0.9792, 0.5725, 0.6357], ["O", 0.6981, 0.3737, 0.9677], ["Er", 0.2673, 0.1914, 0.7447], ["Ca", 0.3365, 0.3312, 0.941], ["O", 0.7713, 0.9319, 0.7842], ["O", 0.6604, 0.8762, 0.6241], ["N", 0.7491, 0.7395, 0.903], ["O", 0.6302, 0.2482, 0.8979], ["O", 0.0429, 0.7807, 0.6913], ["Ca", 0.2049, 0.0471, 0.6672], ["O", 0.1413, 0.7589, 0.9202], ["Er", 0.8266, 0.2659, 0.8823], ["Ca", 0.9663, 0.113, 0.9435], ["Er", 0.5462, 0.6178, 0.8814], ["O", 0.5905, 0.4712, 0.8538], ["O", 0.7525, 0.0965, 0.8537], ["Er", 0.7713, 0.9353, 0.8826], ["O", 0.3457, 0.1721, 0.5738], ["Ca", 0.1678, 0.6069, 0.6643], ["Er", 0.4559, 0.3464, 0.8185], ["O", 0.5089, 0.5112, 0.9652], ["O", 0.7516, 0.7901, 0.6778], ["O", 0.6667, 0.787, 0.8448], ["Er", 0.1809, 0.3539, 0.6971], ["O", 0.7023, 0.1655, 0.6925], ["Ca", 0.0891, 0.5735, 0.9454], ["Er", 0.6167, 0.4512, 0.7591], ["Ca", 0.6602, 0.192, 0.9426], ["O", 0.9846, 0.9927, 0.5748], ["O", 0.9635, 0.8498, 0.8126], ["Er", 0.8558, 0.6763, 0.6555], ["Er", 0.1715, 0.033, 0.599], ["O", 0.2304, 0.8843, 0.8648], ["O", 0.6599, 0.3396, 0.5733], ["Ca", 0.5653, 0.7653, 0.8034], ["O", 0.0005, 0.5019, 0.5762], ["O", 0.3984, 0.4021, 0.8976], ["O", 0.1841, 0.3242, 0.5747], ["O", 0.0208, 0.4222, 0.6927], ["Ca", 0.4835, 0.958, 0.8534], ["O", 0.7338, 0.3499, 0.7377], ["O", 0.877, 0.1936, 0.6317], ["O", 0.6741, 0.8311, 0.9652], ["O", 0.9827, 0.0064, 0.8641], ["O", 0.4574, 0.8881, 0.811], ["Ca", 0.7773, 0.6637, 0.8342], ["N", 0.3123, 0.1693, 0.6305], ["Ca", 0.5268, 0.7621, 0.6601], ["Er", 0.8195, 0.4939, 0.5998], ["O", 0.7119, 0.6026, 0.622], ["Ca", 0.2163, 0.6867, 0.8851], ["Ca", 0.1699, 0.9995, 0.8362], ["O", 0.2791, 0.247, 0.8459], ["Ca", 0.8701, 0.2422, 0.7236], ["N", 0.9999, 0.6662, 0.9792], ["Ca", 0.048, 0.8791, 0.8942], ["Ca", 0.8172, 0.3247, 0.6581], ["Ca", 0.7319, 0.6681, 0.9474], ["Ca", 0.0221, 0.3177, 0.5984], ["O", 0.67, 0.2845, 0.622], ["O", 0.1664, 0.8531, 0.5756], ["O", 0.8255, 0.1163, 0.909], ["Ca", 0.8765, 0.0181, 0.6536], ["O", 0.8408, 0.6691, 0.5738], ["Er", 0.4794, 0.6702, 0.5986], ["O", 0.1342, 0.294, 0.7354], ["O", 0.8293, 0.1687, 0.5747], ["Er", 0.6723, 0.0877, 0.6051], ["Ca", 0.518, 0.0978, 0.7961], ["Ca", 0.8627, 0.0085, 0.8257], ["O", 0.6309, 0.5659, 0.7966], ["O", 0.4986, 0.5018, 0.5765], ["Ca", 0.1493, 0.2497, 0.8819], ["O", 0.4918, 0.1775, 0.8353], ["N", 0.7767, 0.6757, 0.7358], ["Ca", 0.1819, 0.6943, 0.6003], ["O", 0.4907, 0.9915, 0.9644], ["O", 0.8294, 0.1762, 0.9664], ["O", 0.6553, 0.821, 0.5733], ["O", 0.7244, 0.4754, 0.6825], ["Ca", 0.2198, 0.8826, 0.7254], ["Er", 0.9306, 0.8852, 0.7108], ["Ca", 0.5891, 0.5883, 0.7031], ["O", 0.1526, 0.3232, 0.965], ["O", 0.0559, 0.4275, 0.8867], ["O", 0.3424, 0.1685, 0.9668], ["Ca", 0.889, 0.5572, 0.7153]]}, "definitions": "The barrier for holes is the channel's valence edge less the insulator's, and that for electrons is the insulator's conduction edge less the channel's. By our own rule, the glass's valence edge passes over one filled level for every 20 anions, which in oxides usually puts it 0.2 to 0.7 eV under the highest, and with nitrogen can put it further. Its conduction edge passes over up to as many empty levels that are spread over fewer than ten atoms.", "run_times": ["r²SCAN and HSE06 on the channel's crystal in our DFT code (8 atoms): 8 s on 16 vCPUs (Intel Xeon).", "melt, quench and vibrations of the glass with PET-MAD, 6 runs (107 atoms): 1,813 to 2,863 s each on 4 vCPUs (AMD EPYC).", "r²SCAN relaxation of the glass in our DFT code, 6 runs (107 atoms): 202 to 1,010 s each on 16 vCPUs (Intel Xeon).", "levels of the glass in our DFT code, once with HSE06 and twice with dielectric-dependent PBE0, 6 runs (107 atoms): 439 to 686 s each on 16 vCPUs (AMD EPYC, Intel Xeon).", "melt and quench of the insulator on the channel with PET-MAD, 10 runs (276 atoms): 507 to 1,521 s each on 16 vCPUs (AMD EPYC, Intel Xeon).", "r²SCAN relaxation of the stack in our DFT code, 10 runs (372 atoms): 309 to 930 s each on 16 vCPUs (AMD EPYC, Intel Xeon)."]}